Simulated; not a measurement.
{"formula": "BaSi2O5", "space_group": "Pnma", "property": "relaxed structure and ground state", "method": {"name": "r²SCAN+D4", "program": "dft", "in_general": "The crystal is relaxed with density functional theory in a plane-wave PAW code, using r²SCAN+D4, with spin. That is r²SCAN, a meta-GGA functional, with the D4 correction for dispersion forces. DFT starts from a learned potential's guess (PET-MAD or PET-OMat) where that lies near the starting structure, and from the starting structure too where the guess goes far. A few collinear magnetic orders are tried wherever a moment survives, and the relaxation keeps the starting symmetry unless such an order lowers it. All this is at 0 K, for perfectly ordered crystals, without zero-point energy, spin–orbit coupling or a Hubbard U. D4 adds an attraction between pairs of atoms, whose strength goes by their elements, their numbers of neighbours and their estimated charges, and a term for triples. For many elements the pairs' strength can change abruptly with the number of neighbours, which put steps of up to 40 meV per atom in the energies of their measured crystals as we scaled the cells. Such steps turned up with Be, Na, Mg, K, Ca, Cr, Mn, Fe, Co, Ni, Rb, Sr, Tc, Ru, Pd, In, Sn, Cs, Ba, Eu, Re, Os, Tl and Pb, though seldom with some of them. Smaller ones, of up to about 7 meV per atom, also turned up with some of the other elements, most often Mo and W."}, "notes": ["The dispersion term of r²SCAN+D4 can change abruptly with an atom's number of neighbours. As we scaled measured crystals' cells, this put steps of up to 10 meV per atom in the energies of some with Ba. We didn't check this crystal or its elements' references for such a step. One could make its cell and energy wrong."], "structure": {"cell": {"a": 13.519, "b": 7.675, "c": 4.605}, "sites": [["Ba", "4c", 0.0433, 0.25, 0.2148], ["Si", "8d", 0.1832, 0.5482, 0.6337], ["O", "4c", 0.339, 0.25, 0.0367], ["O", "8d", 0.0863, 0.0375, 0.7601], ["O", "8d", 0.2189, 0.0559, 0.342]], "relaxed_in": "r²SCAN+D4", "starting_structure": "a measured one from the Crystallography Open Database", "before_relaxation": {"space_group": "Pnma", "cell": {"a": 13.53, "b": 7.69, "c": 4.63}, "sites": [["Ba", "4c", 0.045, 0.25, 0.213], ["Si", "8d", 0.183, 0.55, 0.637], ["O", "4c", 0.348, 0.25, 0.02], ["O", "8d", 0.084, 0.03, 0.772], ["O", "8d", 0.22, 0.06, 0.354]]}}, "values": {"volume_Å3_per_atom": 14.93, "density_g_per_cm3": 3.8, "formation_energy_eV_per_atom": -3.208, "band_gap_eV": 5.54, "least_direct_gap_eV": 5.71, "magnetic_order": "none"}, "measured": ["Measured at an unlisted temperature: a = 13.530 Å, b = 7.690 Å and c = 4.630 Å (Douglass, American Mineralogist 43, 517, 1958; COD 9000082). The relaxed volume is 0.8% smaller. In the measured cell, the relaxed fractional coordinates put every atom within 0.15 Å of its measured place."], "notes_on_the_results": {"notes": ["Relaxed BaSi₂O₅: space group Pnma, 32 atoms in the primitive cell, 14.93 Å³ per atom, 3.80 g/cm³", "Neighbours: Ba has 9 O at 2.72 to 3.05 Å. Si has 4 O (1 at 1.58 and 3 at 1.64 Å) [SiO₄ tetrahedron, angles 105 to 118°]. O1 has 2 Si at 1.64 Å (142° apart) and 1 Ba at 2.99 Å. O2 has 1 Si at 1.58 Å and 3 Ba (1 at 2.72, 1 at 2.82 and 1 at 3.05 Å). O3 has 2 Si at 1.64 Å (135° apart) and 1 Ba at 2.86 Å. The shortest Si–Si distance is 3.02 Å and Ba–Si 3.50 Å.", "DFT ends in this structure both from the starting structure and from a learned potential's guess.", "Formation energy: −3.208 eV per atom, from bcc Ba (space group Im-3m), Si (space group Fd-3m) and O₂ molecules.", "Magnetism: no moments survive from a start with parallel spins.", "Band gap (r²SCAN+D4): 5.54 eV, indirect, from the zone-boundary point k = (0, 0.5, 0) to Γ. The least direct gap is 5.71 eV, at Γ. Here k is in the reciprocal axes of the conventional cell."]}, "run_times": {"this_calculation": ["The learned potential PET-MAD, first guess at the structure, which DFT may not use (32 atoms): 14 s on 4 vCPUs (AMD EPYC).", "r²SCAN+D4 single point, 2 runs (32 atoms, 24 k-points, spin-polarised): 25 to 27 s each on 4 vCPUs (AMD EPYC).", "r²SCAN+D4 single point (32 atoms, 120 k-points): 13 s on 16 vCPUs (AMD EPYC).", "r²SCAN+D4 relaxation, 2 runs (32 atoms): 10 s (12 k-points, 6 steps) and 11 s (24 k-points, 7 steps) on 16 vCPUs.", "r²SCAN+D4 single point with band energies (32 atoms, 24 k-points, bands at 45 k-points): 25 s on 16 vCPUs (Intel Xeon).", "r²SCAN+D4 single point with band energies (32 atoms, 24 k-points, bands at 8 k-points): 14 s on 4 vCPUs (AMD EPYC).", "Together these used 21 vCPU-minutes."]}}